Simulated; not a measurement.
{"formula": "BaTaO2N", "space_group": "P4/mmm", "property": "electronic permittivity and Born charges", "method": {"name": "HSE06 perturbation theory, with the ions held, on the structure from r²SCAN", "program": "dft", "known_error": "In our tests of HSE06 on 19 crystals without moments, the electronic permittivity was typically 2% from the measured one, and at worst 35% too low."}, "notes": ["The indices and the reflectance, at normal incidence, hold well below the gap and above the vibrations, and the polarisability is by Clausius and Mossotti's relation. A single permittivity is a mean over directions, and the single index and the reflectance follow from the mean electronic permittivity. The principal indices are listed lowest first, and the birefringence is their spread.", "Tensors have x along a and y in the plane of a and b, and a Born tensor is that of the atom at its site's listed position, with a row for each direction of the field.", "The values leave out spin–orbit coupling."], "caution": "Some of these results are doubtful; see the notes after them.", "values": {"electronic_permittivity": 7.05, "refractive_index": 2.66, "principal_refractive_indices": [2.369, 2.369, 3.152], "birefringence": 0.783, "reflectance_below_the_gap": 0.205, "electronic_polarisability_Å3_per_formula_unit": 11.0, "electronic_permittivity_tensor": [[5.61, 0, 0], [0, 5.61, 0], [0, 0, 9.93]], "born_charges_e": [{"site": "Ba", "mean": 2.71, "tensor": [[2.91, 0, 0], [0, 2.91, 0], [0, 0, 2.31]]}, {"site": "Ta", "mean": 9.31, "tensor": [[7.38, 0, 0], [0, 7.38, 0], [0, 0, 13.17]]}, {"site": "O", "mean": -3.42, "tensor": [[-5.64, 0, 0], [0, -1.88, 0], [0, 0, -2.75]]}, {"site": "N", "mean": -5.17, "tensor": [[-2.76, 0, 0], [0, -2.76, 0], [0, 0, -9.98]]}]}, "structure": {"cell": {"a": 4.101, "c": 4.104}, "sites": [["Ba", "1a", 0, 0, 0], ["Ta", "1d", 0.5, 0.5, 0.5], ["O", "2e", 0, 0.5, 0.5], ["N", "1c", 0.5, 0.5, 0]], "relaxed_in": "r²SCAN", "starting_structure": "a calculated one from the Materials Project"}, "ground_state": {"method": "r²SCAN", "program": "dft", "energy_above_hull_meV_per_atom": 76, "magnetic_order": "none"}, "notes_on_the_results": {"notes": ["Where the gap without exact exchange is narrow or closed, as it is here, HSE06's electronic permittivity can be far off.", "The structure's stability wasn't tested in HSE06. In r²SCAN a vibration at Γ is imaginary, at 312i cm⁻¹.", "The remaining notes are on the crystal's structure and ground state.", "The crystal lies 76 meV per atom above another structure of this formula, one from our own calculations in space group P3_121.", "At its size, the gap in r²SCAN is typically 20 to 40% too narrow, by our tests, and can be under half the real one."]}, "run_times": {"this_property": ["HSE06 single point (5 atoms, 108 k-points): 7 s on 16 vCPUs (AMD EPYC).", "HSE06 DFPT permittivity and Born charges with their ground state (5 atoms, 108 k-points, 384-point non-uniform k-mesh for the field's response in a reduced basis, 3×3×3 k-mesh for the exact exchange in that response): 3.5 min on 16 vCPUs (AMD EPYC).", "Together these used 58 vCPU-minutes."]}}